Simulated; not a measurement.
{"formula": "Y4PTe3", "space_group": "Cmmm", "property": "Bader charges", "method": {"name": "r²SCAN+rVV10, with Bader's analysis of the density", "program": "our DFT code", "known_error": "In our tests on over 100 crystals, our DFT code's and VASP's mean charges of an element differed by 0.01 e in the median, and by about 0.3 e at most, in perchlorates, where our DFT code's match a calculation with all the electrons."}, "notes": ["Sites are numbered by element in the order of the structure's list, and are given only where an element's atoms differ by 0.05 e or more.", "A Bader charge is not an oxidation state: in a salt it's usually smaller, and in an alloy it also counts how the atoms share the space.", "Our own script averages the atoms' charges, and gives any maximum of the density on a bond between two like atoms of a non-metal or metalloid to those atoms.", "Electrons between the atoms, as in an electride, count as an atom's unless the density has a maximum there.", "The values leave out spin–orbit coupling."], "values": {"mean_charges_e": {"Y": 1.68, "P": -2.24, "Te": -1.5}, "charges_of_unlike_sites_e": {"Te1": -1.4, "Te2": -1.54}, "mean_basin_volumes_Å3": {"Y": 16.7, "P": 32.5, "Te": 40.2}}, "structure": {"cell": {"a": 8.661, "b": 12.095, "c": 4.197}, "sites": [["Y", "4g", 0.2846, 0, 0], ["Y", "4j", 0, 0.2729, 0.5], ["P", "2c", 0.5, 0, 0.5], ["Te", "2d", 0, 0, 0.5], ["Te", "4e", 0.25, 0.25, 0]], "relaxed_in": "r²SCAN+rVV10", "starting_structure": "a calculated one from the Alexandria database"}, "ground_state": {"method": "r²SCAN+rVV10", "program": "our DFT code", "energy_above_hull_meV_per_atom": 17, "magnetic_order": "none"}, "run_times": {"this_property": ["Our DFT code, r²SCAN+rVV10 single point with Bader charges (8 atoms, 384 k-points): 32 s on 4 vCPUs (AMD EPYC)."]}}